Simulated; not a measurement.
{"formula": "LaYF6", "space_group": "P4_2/m", "property": "band gap", "method": {"name": "HSE06, without phonons or spin–orbit coupling, but for the values that name the coupling", "program": "dft"}, "structure": {"cell": {"a": 5.408, "c": 7.967}, "sites": [["La", "2a", 0, 0, 0], ["Y", "2f", 0.5, 0.5, 0.25], ["F", "4j", 0.3035, 0.3569, 0], ["F", "8k", 0.1773, 0.2735, 0.3122]], "relaxed_in": "r²SCAN", "starting_structure": "a calculated one from the Alexandria database"}, "values": {"band_gap_eV": 9.35, "gap_type": "direct", "valence_top_at": "Γ", "conduction_bottom_at": "Γ", "least_direct_gap_eV": 9.35, "band_gap_with_spin_orbit_eV": 9.3}, "ground_state": {"method": "r²SCAN", "program": "dft", "energy_above_hull_meV_per_atom": 92, "band_gap_eV": 7.08, "magnetic_order": "none"}, "notes_on_the_results": {"notes": ["The gap with spin–orbit coupling is HSE06's, less the 0.05 eV that the coupling takes from the gap in r²SCAN on this structure."], "on_the_method": {"known_error": "In our tests on 19 halides to which it gave over 6 eV, HSE06 was 2 eV narrower than the measured gap on average."}}, "run_times": {"this_property": ["HSE06 single point (16 atoms, 32 k-points): 12 s on 16 vCPUs (AMD EPYC).", "r²SCAN+SOC single point with band energies (16 atoms, 36 k-points, with a search for the band edges over many further k-points): 10 s on 16 vCPUs (AMD EPYC).", "Together these used 5.9 vCPU-minutes.", "Of these, the runs added for a study of the band edges with spin–orbit coupling (methods run: r²SCAN+SOC) used 2.7 vCPU-minutes.", "A calculation may also rest on runs that weren't added for it."]}}